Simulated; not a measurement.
{"formula": "Ba2PdThO6", "space_group": "Fm-3m", "property": "refractive index and optical absorption", "method": {"name": "r²SCAN by independent particles, moved to HSE06's gap, without excitons, local fields, phonons or spin–orbit coupling", "program": "dft", "known_error": "In our tests on 54 crystals with direct gaps over 1.2 eV, it missed the refractive index measured below the gap by 3% on average, while Abbe numbers were about a quarter too high, and absorption near the edge was often only half the measured."}, "notes": ["If this gap lies between the filled and the empty d levels of Pd, excitations within that shell can absorb light far below it.", "The onsets share the error of HSE06's gap. We have no test on such crystals, and in our tests on nine compounds of Pd, Pt or Ir without moments, none an oxide, fluoride or chloride, HSE06 missed the measured gap by 0.3 eV on average, either way.", "The remaining notes are on the crystal's structure and ground state.", "In our tests on compounds of Rh, Ir, Pd, Pt or Au with oxygen or a halogen, the gap in r²SCAN was typically 30 to 50% narrower than HSE06's, which may itself be too wide."], "caution": "Some of these results are doubtful; see the notes after them.", "values": {"refractive_index_at_long_wavelengths": 2.28, "electronic_permittivity": 5.21, "refractive_index_at_589_nm": 2.39, "abbe_number": 16, "onset_of_direct_absorption_at_1_per_μm_eV": 3.9, "onset_above_band_gap_eV": 0.35, "onset_of_direct_absorption_at_10_per_μm_eV": 4.15, "direct_absorption_at_589_nm_per_μm": 0, "efficiency_of_an_ideal_solar_cell_0.5_μm_thick_by_direct_absorption_percent": 0.3}, "structure": {"cell": {"a": 8.512}, "sites": [["Ba", "8c", 0.25, 0.25, 0.25], ["Pd", "4a", 0, 0, 0], ["Th", "4b", 0.5, 0.5, 0.5], ["O", "24e", 0.2356, 0, 0]], "relaxed_in": "r²SCAN", "starting_structure": "a calculated one from the Alexandria database"}, "ground_state": {"method": "r²SCAN", "program": "dft", "energy_above_hull_meV_per_atom": 14, "magnetic_order": "none"}, "notes_on_the_results": {"notes": ["Every transition is moved up by 1.37 eV, which makes the least direct gap 3.55 eV, as in HSE06. That is also its band gap.", "The transition across r²SCAN's least direct gap, at X, is forbidden or nearly so: its Kane energy 2|p|²/m is under 0.01 eV. The first transition at that point whose mean Kane energy is 1 eV or more lies 0.68 eV higher.", "Direct absorption that is under 1 per μm, but can still matter in a thick piece, begins at the least direct gap of 3.55 eV.", "Up to 11 eV, the mean ε₂, smoothed by 0.1 eV, has peaks of 11 at 4.5 eV and 7.3 at 8.9 eV.", "Spin–orbit coupling, which is left out, narrows the least direct gap by 0.08 eV, and may move the onsets by as much."]}, "run_times": {"this_property": ["HSE06 single point (10 atoms, 4×4×4 k-mesh): 8 s on 16 vCPUs (Intel Xeon).", "r²SCAN single point with independent-particle optics (10 atoms, 5×5×5 k-mesh, 103 bands, k·p interpolation between the k-points): 31 s on 4 vCPUs (Intel Xeon).", "r²SCAN single point with independent-particle optics (10 atoms, 5×5×5 k-mesh, 1 k-point for the optics, 43 empty bands): 10 s on 4 vCPUs (Intel Xeon).", "Together these used 4.9 vCPU-minutes."]}}